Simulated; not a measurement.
{"formula": "TlBaTaSe4", "space_group": "P2_1/m", "property": "electric field gradients and quadrupole couplings", "method": {"name": "r²SCAN+rVV10", "program": "dft", "known_error": "In our tests on 74 crystals, 83 quadrupole couplings of various elements lay typically 10% from the measured ones, and within 25% four times in five, though small ones can be far off."}, "notes": ["The gradients are for atoms at rest. Vzz is the tensor's principal value of largest size. A coupling is the size of eQVzz/h, for the isotope's tabulated quadrupole moment Q (Stone, IAEA, INDC(NDS)-0833, 2021). A site's number counts its element's sites in the structure's order.", "Spin–orbit coupling is left out, which can move the gradients at and beside Tl and Ta. In our tests it moved some heavy elements' by next to nothing, and Bi's in Bi₂Se₃ by over half.", "We haven't compared a gradient at Tl with measurement, so the known error doesn't cover it.", "The remaining notes are on the crystal's structure and ground state.", "The gap in r²SCAN+rVV10 is typically 20 to 30% too narrow, by our tests."], "caution": "Some of these results are doubtful; see the notes after them.", "structure": {"cell": {"a": 7.328, "b": 7.162, "c": 9.066, "beta": 107.91}, "sites": [["Tl", "2e", 0.2223, 0.25, 0.4311], ["Ba", "2e", 0.2703, 0.25, 0.9529], ["Ta", "2e", 0.6996, 0.25, 0.7911], ["Se", "2e", 0.8733, 0.25, 0.0628], ["Se", "2e", 0.9071, 0.25, 0.6338], ["Se", "4f", 0.4863, 0.511, 0.734]], "relaxed_in": "r²SCAN+rVV10", "starting_structure": "a guess, made by putting other elements into another crystal's structure, and relaxing or resizing it with learned potentials"}, "values": {"sites": {"Tl": {"Vzz_1e21_V_per_m2": -1.94, "asymmetry": 0.56}, "Ba": {"Vzz_1e21_V_per_m2": -5.16, "asymmetry": 0.91, "Vzz_axis": "at 19° to its shortest bond (to Se)", "isotope": "137Ba", "quadrupole_coupling_size_MHz": 29.4, "highest_NQR_line_MHz": 16.6}, "Ta": {"Vzz_1e21_V_per_m2": -7.92, "asymmetry": 0.65, "isotope": "181Ta", "quadrupole_coupling_size_MHz": 607, "highest_NQR_line_MHz": 124}, "Se1": {"Vzz_1e21_V_per_m2": -2.62, "asymmetry": 0.36}, "Se2": {"Vzz_1e21_V_per_m2": 2.61, "asymmetry": 0.44}, "Se3": {"Vzz_1e21_V_per_m2": -4.2, "asymmetry": 0.46}}}, "ground_state": {"method": "r²SCAN+rVV10", "program": "dft", "energy_above_hull_meV_per_atom": 13, "magnetic_order": "none"}, "notes_on_the_results": {"notes": ["Where the asymmetry is near 1, Vzz's sign and axis say little."]}, "run_times": {"this_property": ["r²SCAN+rVV10 single point with electric field gradients (14 atoms, 90 k-points): 14 s on 16 vCPUs (Intel Xeon)."]}}